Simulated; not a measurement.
{"material": "amorphous SiO₂/largely crystalline HfO₂ with an oxide layer of 50% Ge and 50% Ho", "family": "dipole layers between amorphous silica and largely crystalline hafnia", "design": {"dopant": "Ho", "codopant": "Ge", "share": 50}, "added_cations_1e14_per_cm2": {"Ge": 3.63, "Ho": 3.63}, "method": "Learned potentials made this structure. NEP89 quenched the two films, and PET-MAD relaxed them, and then, with every mass set to 25 u, melted the middle of the stack at 5000 K, held it at 3200 K for 4.5 ps, cooled it to 1400 K in 9 ps and then to 100 K, and relaxed it. r²SCAN in our DFT code at 500 eV (PAW, Γ point, dipole correction) then relaxed it for up to 12 steps, towards 0.12 eV/Å. Atoms tagged 0 stayed where the potentials put them, and those tagged 2 moved as one body. The undoped stacks' and crystalline oxides' values were calculated beforehand in our DFT code, with the same PAW files. A threshold shift is the vacuum step of a blank, which is the same stack with a layer of HfO₂, less this stack's. The learned potential is poor for open 4f shells, so it melted Y in place of Ho, and only the DFT relaxation tells the two apart. There Ho is trivalent, with its 4f electrons held in the core, so their levels are left out of the gap.", "check_against_measurements": "This method missed its check: for six elements, differences between mean shifts were 0.32 V off, where 0.25 was allowed and predicting no change gives 0.44. That supports a large change's direction, and not its size. The other quantities are unchecked. No measured shift was compared for Ge. No measured shift was compared for Ho.", "limits": "There is no silicon channel, gate metal or fixed charge, and the layer was put at the interface by hand. The potentials have no explicit long-range electrostatics. PET-MAD's energies favour large dipoles more than r²SCAN's do, so it probably exaggerates differences between layers. The slab's free faces can set its gap. The melt's height is fixed by an assumed volume for each oxide, which the added thickness mostly repeats.", "note": "This is one small glass. Its step scatters from glass to glass by 0.6 to 1.2 V, depending on the layer, so only the mean of many is a prediction. A state's shares are as our DFT code divides it among the atoms, and another division would give other shares.", "caution": "Some of these results are doubtful; see the notes after them.", "zero_of_the_shifts": "The blank only adds HfO₂ to HfO₂, which should shift nothing, yet its vacuum step lies 0.26 ± 0.05 V from that of the stack with no layer, for an unknown cause. So the zero of these shifts is unsure by about that much, and those from the blank were mostly more negative than the measured ones. This layer's mean shift is negative from the blank and positive from the stack with no layer, so the calculation doesn't show which way it moves a threshold.", "threshold_shift_of_all_cells_V": {"mean": -0.225, "standard_error": 0.069, "cells": 126, "mean_from_the_stack_with_no_layer": 0.033}, "r2SCAN": {"vacuum_step_hafnia_less_silica_eV": -2.55, "slab_gap_eV": 3.704, "highest_filled_state_shares": {"O": 0.95, "Si": 0.02, "Hf": 0.0, "Ge": 0.0, "Ho": 0.02}, "lowest_empty_state_shares": {"O": 0.39, "Si": 0.0, "Hf": 0.6, "Ge": 0.0, "Ho": 0.01}, "threshold_shift_V": 1.523, "largest_force_left_eV_per_angstrom": 1.496, "dopants": {"Ge": {"effective_coordination_number": 3.96, "oxygen_bond_angstrom": 1.744, "share_of_its_oxygens_on_Si": 0.31, "share_of_its_oxygens_on_Hf": 0.31}, "Ho": {"effective_coordination_number": 5.33, "oxygen_bond_angstrom": 2.229, "share_of_its_oxygens_on_Si": 0.21, "share_of_its_oxygens_on_Hf": 0.84}}, "Si_O_Si_bridges": 41, "oxygens_on_one_Si": 14, "O_O_bonds": 0}, "structure_from_the_learned_potentials": {"cell_angstrom": [10.5, 10.5, 29.0], "elements": "O Si O Si O O O O O O Si O Si O O O O Si O Si O O O Si O O Si O O O O Si Si Si O O Si O Si O O O O O O O Si Si Si O Si O Si Si O Si O O O O Si O Si Si O O O O O O Si O O Hf O O O O O O O Hf O O Hf O O Hf Hf Hf Hf O O O O O Hf O O O O O Hf O Hf Hf Hf O Hf O Hf Hf O O O Hf O Hf Hf O O O O Hf O O O O O O Hf O O Hf O O Hf O O Hf Hf O O O O O O O Ge O O O Ho O Ge Ge O O Ho Ho Ge O O Ho O O", "tags": "1000110001011011010110111001100111110001110011100010011110000100000001001121121222111222111222112121122121211221121121122122122221122211211222111111111111111111111111", "positions_angstrom": [[1.504, 3.622, 9.764], [8.499, 0.38, 6.362], [6.005, 5.307, 7.954], [9.253, 5.872, 6.897], [8.343, 3.517, 12.335], [6.755, 3.769, 10.072], [2.183, 1.842, 8.142], [8.112, 10.235, 7.805], [0.698, 2.908, 6.222], [6.074, 8.975, 9.12], [9.8, 2.844, 7.069], [10.238, 7.427, 10.66], [1.019, 2.146, 9.252], [5.594, 0.103, 7.335], [3.204, 3.656, 11.77], [10.419, 1.455, 13.014], [1.512, 9.627, 7.811], [6.212, 8.28, 10.566], [10.091, 1.973, 8.406], [8.956, 6.776, 9.859], [4.222, 3.966, 9.382], [7.318, 10.379, 5.35], [6.696, 0.89, 9.782], [2.941, 4.236, 10.318], [6.552, 9.475, 11.622], [7.854, 5.862, 6.064], [1.434, 7.113, 6.047], [0.369, 9.557, 12.039], [2.824, 8.455, 9.746], [1.994, 0.681, 5.782], [9.397, 4.352, 7.435], [0.527, 7.942, 12.034], [10.346, 0.537, 11.681], [8.311, 7.889, 17.168], [10.473, 7.359, 13.438], [4.841, 7.513, 11.06], [5.011, 2.874, 6.147], [5.503, 6.865, 5.846], [4.252, 7.87, 5.854], [8.774, 5.272, 10.46], [2.153, 7.605, 12.045], [0.796, 1.152, 10.51], [9.069, 6.907, 8.16], [4.816, 9.271, 5.138], [7.56, 7.415, 10.395], [2.833, 5.866, 10.305], [7.595, 4.488, 11.283], [2.5, 8.381, 8.203], [2.096, 2.129, 6.538], [8.59, 2.023, 6.339], [3.214, 7.326, 10.837], [5.71, 4.23, 5.566], [5.738, 3.947, 8.83], [6.042, 4.73, 16.621], [3.875, 0.395, 13.377], [7.167, 0.446, 11.282], [6.93, 3.451, 17.092], [1.685, 7.072, 7.667], [0.053, 6.23, 5.929], [9.991, 10.393, 6.056], [1.025, 9.971, 6.281], [6.522, 5.338, 12.217], [6.66, 10.376, 8.517], [6.28, 5.552, 6.353], [3.852, 8.416, 7.321], [5.303, 1.534, 5.265], [3.381, 3.003, 6.113], [5.571, 2.79, 7.691], [1.128, 8.597, 5.452], [9.483, 4.465, 15.478], [5.718, 0.02, 5.712], [2.946, 6.941, 5.362], [3.007, 9.338, 18.734], [10.102, 9.629, 19.106], [6.433, 9.201, 22.042], [4.156, 5.673, 14.108], [0.361, 7.842, 19.384], [6.431, 3.955, 22.043], [1.506, 2.47, 19.828], [8.184, 3.628, 23.854], [8.183, 8.88, 23.855], [4.681, 5.069, 22.337], [2.962, 6.286, 18.49], [1.081, 10.407, 20.258], [9.961, 2.638, 19.812], [9.932, 9.203, 22.038], [1.19, 1.186, 23.802], [8.182, 10.318, 22.328], [9.684, 3.195, 13.711], [2.862, 0.825, 19.68], [8.908, 3.254, 16.941], [9.935, 1.228, 21.847], [4.684, 1.186, 23.801], [2.929, 3.956, 22.044], [1.581, 7.595, 16.168], [4.22, 8.333, 15.908], [4.684, 10.316, 22.329], [4.799, 5.013, 20.218], [1.18, 3.626, 23.862], [9.082, 1.97, 15.379], [7.955, 2.476, 19.951], [6.432, 6.479, 21.852], [2.932, 7.732, 23.433], [8.092, 5.358, 20.299], [2.932, 2.48, 23.429], [0.179, 6.174, 15.046], [9.933, 2.482, 23.43], [9.801, 4.295, 18.541], [2.454, 9.259, 16.712], [1.178, 8.88, 23.856], [1.182, 5.067, 22.336], [9.864, 6.105, 19.667], [8.294, 10.208, 20.099], [2.935, 1.233, 21.841], [0.875, 10.23, 17.577], [3.118, 7.653, 19.844], [4.678, 3.626, 23.857], [6.312, 6.285, 19.663], [6.747, 0.948, 19.73], [9.935, 3.952, 22.043], [8.175, 1.19, 23.799], [1.091, 5.192, 20.267], [1.188, 6.439, 23.805], [1.181, 10.319, 22.328], [3.708, 2.244, 18.5], [2.937, 6.482, 21.849], [2.931, 9.207, 22.047], [9.932, 6.478, 21.852], [8.184, 6.438, 23.807], [4.509, 4.135, 16.683], [4.923, 2.018, 16.854], [6.43, 1.229, 21.843], [4.684, 8.876, 23.855], [6.433, 7.73, 23.434], [9.714, 1.693, 18.064], [6.315, 10.206, 14.781], [9.933, 7.735, 23.431], [4.744, 0.304, 20.257], [6.234, 0.976, 17.837], [6.43, 2.481, 23.427], [8.184, 5.068, 22.334], [4.682, 6.436, 23.811], [3.59, 0.567, 16.226], [1.778, 5.108, 15.588], [8.218, 7.268, 18.694], [1.959, 2.349, 14.739], [1.54, 10.083, 14.981], [6.593, 5.193, 15.175], [5.837, 5.883, 13.721], [6.168, 7.602, 13.848], [6.516, 1.388, 12.436], [6.848, 8.161, 16.573], [2.578, 4.128, 13.695], [8.775, 0.45, 11.256], [5.523, 0.935, 13.784], [2.724, 0.839, 14.631], [5.021, 7.78, 19.901], [0.461, 4.638, 13.384], [10.071, 0.153, 15.881], [2.918, 4.192, 19.375], [5.831, 8.595, 15.247], [8.974, 9.388, 17.335], [6.002, 5.893, 17.718], [3.388, 6.22, 16.271], [5.264, 2.279, 14.846], [9.283, 7.016, 16.255]]}, "structure_after_r2SCAN": {"cell_angstrom": [10.5, 10.5, 29.0], "elements": "O Si O Si O O O O O O Si O Si O O O O Si O Si O O O Si O O Si O O O O Si Si Si O O Si O Si O O O O O O O Si Si Si O Si O Si Si O Si O O O O Si O Si Si O O O O O O Si O O Hf O O O O O O O Hf O O Hf O O Hf Hf Hf Hf O O O O O Hf O O O O O Hf O Hf Hf Hf O Hf O Hf Hf O O O Hf O Hf Hf O O O O Hf O O O O O O Hf O O Hf O O Hf O O Hf Hf O O O O O O O Ge O O O Ho O Ge Ge O O Ho Ho Ge O O Ho O O", "tags": "1000110001011011010110111001100111110001110011100010011110000100000001001121121222111222111222112121122121211221121121122122122221122211211222111111111111111111111111", "positions_angstrom": [[1.475, 3.691, 9.672], [8.499, 0.38, 6.362], [6.005, 5.307, 7.954], [9.253, 5.872, 6.897], [8.497, 3.63, 12.236], [6.882, 3.684, 9.944], [2.183, 1.842, 8.142], [8.112, 10.235, 7.805], [0.698, 2.908, 6.222], [6.09, 8.99, 9.141], [9.8, 2.844, 7.069], [10.312, 7.427, 10.68], [1.026, 2.171, 9.234], [5.594, 0.103, 7.335], [3.075, 3.499, 11.717], [10.466, 1.447, 13.008], [1.512, 9.627, 7.811], [6.276, 8.336, 10.595], [10.091, 1.973, 8.406], [9.023, 6.838, 9.84], [4.266, 3.962, 9.462], [7.318, 10.379, 5.35], [6.759, 0.954, 9.706], [2.916, 4.228, 10.306], [6.587, 9.617, 11.579], [7.854, 5.862, 6.064], [1.434, 7.113, 6.047], [0.389, 9.545, 12.078], [2.852, 8.431, 9.744], [1.994, 0.681, 5.782], [9.397, 4.352, 7.435], [0.58, 7.928, 12.07], [10.434, 0.53, 11.661], [8.809, 8.028, 16.936], [10.557, 7.274, 13.468], [4.899, 7.56, 11.076], [5.011, 2.874, 6.147], [5.503, 6.865, 5.846], [4.252, 7.87, 5.854], [8.84, 5.306, 10.313], [2.205, 7.637, 12.056], [0.885, 1.188, 10.521], [9.069, 6.907, 8.16], [4.816, 9.271, 5.138], [7.674, 7.533, 10.445], [2.897, 5.862, 10.366], [7.707, 4.474, 11.105], [2.5, 8.381, 8.203], [2.096, 2.129, 6.538], [8.59, 2.023, 6.339], [3.266, 7.337, 10.858], [5.71, 4.23, 5.566], [5.738, 3.947, 8.83], [6.384, 4.771, 16.224], [4.074, 0.335, 12.972], [7.305, 0.523, 11.157], [7.08, 3.32, 16.458], [1.685, 7.072, 7.667], [0.053, 6.23, 5.929], [9.991, 10.393, 6.056], [1.025, 9.971, 6.281], [6.551, 5.343, 11.872], [6.66, 10.376, 8.517], [6.28, 5.552, 6.353], [3.852, 8.416, 7.321], [5.303, 1.534, 5.265], [3.381, 3.003, 6.113], [5.571, 2.79, 7.691], [1.128, 8.597, 5.452], [9.572, 4.548, 15.396], [5.718, 0.02, 5.712], [2.946, 6.941, 5.362], [3.475, 9.504, 18.364], [10.583, 9.781, 18.62], [6.962, 9.438, 21.512], [4.257, 5.727, 13.684], [0.93, 8.044, 18.928], [6.959, 4.191, 21.514], [2.09, 2.732, 19.322], [8.712, 3.865, 23.324], [8.712, 9.117, 23.325], [5.21, 5.306, 21.807], [3.518, 6.521, 17.958], [1.513, 10.728, 19.746], [10.639, 2.615, 19.372], [10.46, 9.44, 21.509], [1.718, 1.423, 23.272], [8.71, 10.554, 21.799], [9.802, 3.294, 13.643], [3.373, 0.967, 19.177], [9.103, 3.19, 16.895], [10.464, 1.465, 21.318], [5.212, 1.423, 23.271], [3.458, 4.192, 21.514], [1.966, 7.554, 15.785], [4.727, 8.36, 15.68], [5.212, 10.553, 21.8], [5.283, 5.239, 19.719], [1.709, 3.863, 23.332], [9.309, 2.06, 15.258], [8.355, 2.723, 18.821], [6.961, 6.716, 21.322], [3.46, 7.969, 22.904], [8.676, 5.566, 19.743], [3.46, 2.716, 22.899], [0.5, 6.059, 15.039], [10.461, 2.719, 22.9], [10.425, 4.262, 18.159], [2.853, 9.217, 16.369], [1.706, 9.116, 23.326], [1.711, 5.304, 21.807], [10.407, 6.239, 18.925], [8.819, 10.538, 19.628], [3.463, 1.469, 21.312], [1.406, 10.32, 17.162], [3.585, 7.788, 19.397], [5.206, 3.863, 23.328], [6.867, 6.568, 19.217], [7.21, 1.114, 19.176], [10.464, 4.188, 21.513], [8.704, 1.426, 23.269], [1.663, 5.488, 19.713], [1.717, 6.676, 23.276], [1.709, 10.556, 21.799], [4.249, 2.39, 18.03], [3.465, 6.719, 21.32], [3.459, 9.444, 21.517], [10.46, 6.715, 21.322], [8.712, 6.675, 23.278], [4.807, 4.345, 16.381], [5.335, 2.008, 16.415], [6.959, 1.466, 21.313], [5.212, 9.113, 23.325], [6.962, 7.967, 22.904], [10.359, 1.668, 17.652], [6.539, 10.352, 14.472], [10.461, 7.971, 22.901], [5.242, 0.496, 19.757], [6.606, 0.854, 17.33], [6.959, 2.718, 22.897], [8.713, 5.305, 21.804], [5.211, 6.673, 23.282], [3.957, 0.516, 15.845], [2.094, 4.99, 15.584], [8.485, 7.828, 18.532], [2.094, 2.102, 14.617], [1.914, 9.913, 14.605], [6.734, 5.316, 14.753], [5.934, 5.984, 13.332], [6.378, 7.685, 13.446], [6.725, 1.591, 12.242], [7.553, 8.071, 15.883], [2.863, 3.959, 13.714], [8.899, 0.453, 11.143], [5.646, 0.99, 13.426], [3.007, 0.715, 14.304], [5.489, 7.984, 19.428], [0.751, 4.565, 13.423], [10.648, 0.465, 15.488], [3.483, 4.43, 18.754], [6.258, 8.672, 14.88], [9.526, 9.482, 16.828], [6.808, 5.807, 17.352], [3.744, 6.299, 15.789], [5.183, 2.349, 14.413], [9.962, 6.806, 16.816]]}, "notes_on_the_results": {"known_limit": "Where our DFT code holds a lanthanide's 4f shell in the core, it uses pslibrary's PAW files with an added f projector. That projector was set by agreement with VASP, so a repeat in VASP isn't wholly independent. "}, "run_times": ["melt and quench of 2 cells with the learned potential PET-MAD, 64 runs (166 atoms): 2,345 to 5,804 s each on 4 vCPUs (AMD EPYC, Intel Xeon).", "r²SCAN relaxation in our DFT code, 127 runs (166 atoms): 104 to 1,293 s each on 16 vCPUs (AMD EPYC, Intel Xeon).", "HSE06 single point in our DFT code, 4 runs (166 atoms): 643 to 992 s each on 16 vCPUs (AMD EPYC)."]}